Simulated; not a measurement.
{"formula": "MoRu7", "space_group": "P-6m2", "property": "barrier to an atom's migration", "of": {"atom": "Ru", "mechanism": "vacancy", "path": "the easiest that leads in all three directions"}, "method": {"name": "r²SCAN in a supercell, on paths from nudged elastic bands in the learned potential PET-MAD", "program": "The DFT code, with UPET 0.3.1 and ASE 3.30 for the paths"}, "notes": ["The barrier is the least energy, above the lowest form of one isolated vacancy, at which the hops that were found join into one network in three directions. The energy to make the vacancy, its binding to other defects, and zero-point motion are left out.", "The supercell has 48 atoms and repeats every 8.6 Å, with the crystal's lattice held. The vacancy is neutral, since the crystal is a metal.", "The potential's own values and the size corrections come from structures that the learned potential PET-MAD relaxed and DFT didn't. The potential was trained on r²SCAN.", "Only hops between Ru's own sites were tried, though in an alloy a path through another element's may be lower.", "Each energy has its own size correction, for the strain between the defect and its periodic copies, which the potential finds in a cell of 288 atoms.", "An element's sites are numbered in the order in which the structure lists them.", "Fixed settings of the search for hops, unless a run says otherwise: BFGS relaxes the defect's forms to 0.015 eV/Å or for 150 steps, whichever comes first. A band starts with 5 to 9 images between its ends, and has springs of 1 eV/Å² and the improved tangent. FIRE moves it to 0.3 eV/Å or for 25 steps, and then, with its top image climbing and looser limits for the others, to 0.04 eV/Å or for 80 steps. A band that passes a resting place is split there. A top image that hasn't settled is then moved on its own, by BFGS. A hop is given up if its ends relax to other places, if over 0.12 eV/Å is left on its top image, or if an atom jumps over 2.2 Å between images. In a larger cell BFGS relaxes each form and saddle to 0.01 eV/Å or for 110 steps, with a saddle kept from moving along its band. Any band still running 120 minutes into the search is stopped, and so is any relaxation at 180 minutes.", "Fixed settings of DFT's correction of a hop: it takes up to 10 quasi-Newton steps, which start from the potential's force constants and move no atom over 0.2 Å. They end once the next is predicted to change the energy by under 0.02 eV, or 0.06 after the last that is allowed, and that change is added. A saddle whose first forces reach 0.15 eV/Å (rms) is also tested by a step off it, if any step is left."], "caution": "Some of these results are doubtful; see the notes after them.", "structure": {"cell": {"a": 5.436, "c": 4.293}, "sites": [["Mo", "1a", 0, 0, 0], ["Ru", "1d", "1/3", "2/3", 0.5], ["Ru", "3j", 0.497, 0.503, 0], ["Ru", "3k", 0.8311, 0.1689, 0.5]], "relaxed_in": "r²SCAN", "starting_structure": "an ordered model of a disordered alloy, made by putting other elements into a structure from the Materials Project or the Crystallography Open Database and relaxing it with the learned potential PET-OMat"}, "values": {"barrier_in_all_three_directions_eV": 2.16, "hops_calculated_in_DFT": [{"between": "Ru2 and Ru2", "length_Å": 2.67, "direction": "along a", "saddle_above_the_lowest_form_eV": 1.87}, {"between": "Ru2 and Ru3", "length_Å": 2.66, "saddle_above_the_lowest_form_eV": 2.16}], "energy_above_the_lowest_form_eV": {"Ru2": 0.0, "Ru3": 0.14}, "neighbours_of_the_moving_atom": {"at_the_limiting_saddle": "1 Mo at 2.46 Å and 3 Ru at 2.48 Å", "nearest_other_atom_there": "Ru at 2.96 Å", "nearest_Mo_there_had_they_not_moved": "2.34 Å", "nearest_Mo_when_it_is_on_its_lattice_site": "2 at 2.67 Å"}, "size_correction_in_the_barrier_eV": 0.0, "by_the_learned_potential_alone": {"barrier_in_all_three_directions_eV": 1.89, "energies_along_the_limiting_hop_without_size_correction_eV": [0.02, 0.5, 1.41, 1.88, 1.3, 0.42, 0.0], "limiting_hop_bows_by_Å": 0.0}}, "ground_state": {"method": "r²SCAN", "program": "dft", "energy_above_hull_meV_per_atom": 0, "magnetic_order": "none"}, "notes_on_the_results": {"notes": ["As the potential relaxes it, without DFT, the vacancy is lowest at Ru3. It is 0.02 eV higher at Ru2 and 0.55 eV higher at Ru1.", "On the potential's vacancy and saddle, r²SCAN found forces of 0.17 eV/Å (rms). Relaxing them in r²SCAN moved atoms by up to 0.06 Å. That took 1 step for the vacancy and 1 step for the saddle.", "The easiest path, which crosses the crystal in the ab plane, takes 2.13 eV, by a calculation that rests partly on structures which only the potential relaxed.", "In the supercell the potential has 1.88 eV for the saddle that limits its own easiest path, and on the same structures, with no atom moved, a second potential, PET-OMat, has 2.12 eV.", "The search follows a limited number of forms and hops, and can miss a lower path. Of 9 candidate hops, 7 were followed to a saddle."]}, "run_times": {"this_property": ["The learned potential PET-MAD, relaxations and nudged elastic bands for a vacancy's hops (47 atoms, at least 7 paths, minima and saddles relaxed again with 287 atoms): 3.0 min on 16 vCPUs (AMD EPYC).", "The learned potential PET-MAD, finite-difference Hessian to precondition DFT's steps, 4 runs (47 atoms): 30 to 51 s each on 4 vCPUs (AMD EPYC), summing to 2.5 min.", "r²SCAN single point, 10 runs (47 atoms, 5×5×5 k-mesh): 63 s to 3.3 min each on 16 vCPUs (AMD EPYC), summing to 19 min.", "Together these used 6.0 vCPU-hours."]}}